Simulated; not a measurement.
{"formula": "Sc2Cu2P3", "space_group": "C2/m", "property": "orbital make-up of the electronic states", "method": {"name": "r²SCAN, with Löwdin's projections of the states", "program": "our DFT code", "known_error": "In our tests on 61 crystals, our DFT code and VASP agreed within 0.05 eV on a centre and 1 point on a share nine times in ten, but another choice of orbitals often changes a share by 10 to 60% of itself, and typically moves a centre by 0.1 eV, or by 0.3 for an early metal's d and 0.7 for a metal's p."}, "notes": ["Our DFT code projects the states on free atoms' orbitals, made orthogonal by Löwdin's method, and our own script averages over energy, so counts and shares are approximate.", "A shell's centre is the mean energy of the middle 80% of its filled states, over all its element's atoms, and its marks are the means around their 10% and 90% points. Its count includes its share of the bonds, so a formally empty shell has one too.", "Energies are from the Fermi level, and states are counted down to −12 eV, or −17 for Sc 3d and P 3p. A shell may have gaps between its marks, so its centre is a mean and needn't be a level. Weight in a distant band can pull a mark far out, and the centre too.", "Densities of states are of both spins, and are converged to about 5%, except beside narrow peaks and in dips. Those at the Fermi level are averaged over about 0.1 eV, so beside a steep edge they take in its tail.", "The rest of the states lies in shells that aren't named, such as most elements' outer s, or in no orbital, as between the atoms. Most metals' empty p shells aren't projected on, so their neighbours' counts and shares take in part of that weight.", "The d shell of Sc is wide enough to take in part of the neighbours' states, so its weight in the filled states and at the Fermi level can be too high."], "structure": {"cell": {"a": 13.825, "b": 3.791, "c": 10.386, "beta": 125.17}, "sites": [["Sc", "4i", 0.1092, 0, 0.4487], ["Sc", "4i", 0.2365, 0, 0.8395], ["Cu", "4i", 0.0843, 0, 0.1578], ["Cu", "4i", 0.4514, 0, 0.1844], ["P", "4i", 0.123, 0, 0.9725], ["P", "4i", 0.3366, 0, 0.6819], ["P", "4i", 0.4178, 0, 0.3775]], "relaxed_in": "r²SCAN", "starting_structure": "a calculated one from the Alexandria database"}, "values": {"filled_shells": {"Sc 3d": {"electrons_per_atom": 1.9, "centre_eV": -3.16, "lower_mark_eV": null, "upper_mark_eV": -1.0}, "Cu 3d": {"electrons_per_atom": 9.7, "centre_eV": -3.83, "lower_mark_eV": -5.2, "upper_mark_eV": -2.2}, "P 3p": {"electrons_per_atom": 4.1, "centre_eV": -4.11, "lower_mark_eV": -6.4, "upper_mark_eV": -1.4}}, "states_at_the_fermi_level_per_eV_per_atom": 0.083, "mean_states_per_eV_per_atom_in_ranges_from_the_fermi_level": {"−1.5 to 0 eV": 0.31, "−0.3 to 0 eV": 0.064, "0 to 0.3 eV": 0.26, "0 to 1.5 eV": 0.44}, "shares_at_the_fermi_level_percent": {"Sc 3d": 51, "P 3p": 29, "Cu 3d": 9, "the rest": 11}, "states_at_the_fermi_level_per_eV_per_atom_of_its_element": {"Sc 3d": 0.15, "Cu 3d": 0.027, "P 3p": 0.055}}, "ground_state": {"method": "r²SCAN", "program": "our DFT code", "energy_above_hull_meV_per_atom": 34, "magnetic_order": "none"}, "notes_on_the_results": {"notes": ["Part of Sc 3d lies far down, among the s bands, which pull its lower mark down to −8.3 eV, so that isn't given as a value.", "Within 1.5 eV of the Fermi level the density of states, per eV and atom and averaged over about 0.1 eV, is highest (0.74) at the upper end of that range. Within 1.5 eV of the Fermi level it is lowest (0.060) at −0.10 eV."]}, "run_times": {"this_property": ["Our DFT code, r²SCAN single point with density of states (14 atoms, 10×10×10 k-mesh, 19×19×19 k-mesh for the density of states): 16 min on 16 vCPUs (AMD EPYC)."]}}